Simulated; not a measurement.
{"formula": "CuSnP", "space_group": "P-6m2", "property": "electric field gradients and quadrupole couplings", "method": {"name": "r²SCAN", "program": "dft", "known_error": "In our tests on 74 crystals, 83 quadrupole couplings of various elements lay typically 10% from the measured ones, and within 25% four times in five, though small ones can be far off."}, "notes": ["The gradients are for atoms at rest. Vzz is the tensor's principal value of largest size. A coupling is the size of eQVzz/h, for the isotope's tabulated quadrupole moment Q (Stone, IAEA, INDC(NDS)-0833, 2021).", "Spin–orbit coupling is left out, which can move the gradients at and beside Sn. In our tests it moved some heavy elements' by next to nothing, and Bi's in Bi₂Se₃ by over half.", "The remaining notes are on the crystal's structure and ground state.", "r²SCAN puts grey tin, the reference for Sn, about 0.1 eV per atom too far below white tin, the metal (against the real difference in Mehl et al., arXiv:2010.07168). So a metal's formation energy can be about 0.1 eV too high for each Sn atom, as our fit to measured intermetallics also finds, with a wide scatter. That changes its energy above the hull only where elemental Sn is a competing phase."], "caution": "Some of these results are doubtful; see the notes after them.", "values": {"sites": {"Cu": {"Vzz_1e21_V_per_m2": 6.53, "asymmetry": 0.0, "Vzz_axis": "along c", "isotope": "63Cu", "quadrupole_coupling_size_MHz": 34.7, "highest_NQR_line_MHz": 17.4}, "Sn": {"Vzz_1e21_V_per_m2": 4.68, "asymmetry": 0.0}, "P": {"Vzz_1e21_V_per_m2": 3.3, "asymmetry": 0.0}}}, "structure": {"cell": {"a": 3.939, "c": 4.226}, "sites": [["Cu", "1a", 0, 0, 0], ["Sn", "1d", "1/3", "2/3", 0.5], ["P", "1e", "2/3", "1/3", 0]], "relaxed_in": "r²SCAN", "starting_structure": "a calculated one from the Alexandria database"}, "ground_state": {"method": "r²SCAN", "program": "dft", "energy_above_hull_meV_per_atom": 181, "magnetic_order": "none"}, "notes_on_the_results": {"notes": ["By Löwdin's projections, Cu's d orbitals hold 9.68 electrons, and dxy + dx²−y² − (dxz + dyz)/2 − dz² is −0.06, with z along the axis of Vzz. These counts move charge from anions to cations, so they compare only between sites with like neighbours, and to about 0.03 electron. A positive imbalance makes Vzz more positive, but uneven p orbitals, which aren't counted, often outweigh it.", "At Sn and P, a coarser mesh of k-points may change the gradient by up to a quarter, or by 0.04 × 10²¹ V/m² where it is small."]}, "run_times": {"this_property": ["r²SCAN single point with electric field gradients (3 atoms, 21,168 k-points): 13 s on 16 vCPUs (AMD EPYC).", "r²SCAN single point with electric field gradients (3 atoms, 8,379 k-points): 22 s on 4 vCPUs (AMD EPYC).", "r²SCAN single point (3 atoms, 4,624 k-points): 17 s on 4 vCPUs (AMD EPYC).", "Together these used 6.1 vCPU-minutes."]}}